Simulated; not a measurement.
{"title": "Diffusion of Ni through hexagonal NbN, by N vacancies", "series": ["Guests in hexagonal NbN, on the N site", "Ni in conducting nitrides, on a non-metal's site"], "method": "Plane-wave PAW DFT in our DFT code, in a neutral periodic cell of the ideal crystal, of fixed size, at 0 K, with no zero-point energy or spin–orbit coupling. The learned potential PET-OMat-S 1.0 proposed starting structures, and gives none of the values. r²SCAN relaxed them with quicker settings: a 2×2×2 k-mesh, a smearing of 0.2 eV, coarser grids, larger cores for a host's late metals, and plane waves that fade out around 390 eV. r²SCAN's energies are single points at those structures, on a 6×6×6 mesh (interpolated from a coarser one) with that cutoff at 510 eV and a search for lower electronic and magnetic states, and are extrapolated from a smearing of 0.1 eV to none. PBEsol, RPBE and optB86b-vdW gave single points on the coarse mesh, with spin only where r²SCAN has moments and with those structures stretched to each one's own lattice, and take r²SCAN's correction for the mesh. HSE06 did likewise at r²SCAN's lattice, for r²SCAN's lowest form and highest saddle alone, though a hybrid on so coarse a mesh is unreliable in a conductor.", "search": "The potential found 9 forms and tried 40 paths between them. r²SCAN then made 9 relaxations, screened the saddles that could matter by single points, and made 8 climbing-image elastic bands, from bent starts. No saddle's vibrations were calculated. The search allows one vacancy, within 5.2 Å of the guest, and at most one host atom on a wrong site, so it leaves out clusters of vacancies. This is diffusion through the perfect lattice, while in a real film grain boundaries are often much faster.", "definitions": "The migration barrier is the highest saddle of the lowest path found on which the guest can travel without end, over the defect's lowest form. The pair has to travel as a whole, so the vacancy must also get round the guest, or leave it and come back. A binding energy is positive where the two attract. The activation energies are the highest saddle over the lone guest on its site, with and without the cost of making the vacancy, and hold at low temperature while few guests are paired. But where a vacancy costs less than the binding energy, most guests on these sites are paired in equilibrium, so the one with equilibrium vacancies counts from the pair, and equals the migration barrier. Clusters aren't allowed for. A guest that prefers another sort of site has to pay that difference too. A removed host atom goes to a reservoir at either of two limits. Each is where the host meets that pure element (body-centred cubic Nb; N₂ gas) or, if that comes first, where the other element's vacancies cost nothing. Each method has its own limits, which are named as in r²SCAN. These are outer bounds, which ignore antisites, the host's other compounds and any that the guest would form. A relaxation volume is by how much the defect would swell the crystal at a fixed shape (which the bulk modulus also assumes), and directions are on the conventional cell's three axes.", "known_errors": "Against measurements, the main method's activation energies with equilibrium vacancies, taken at a pure element's chemical potential or midway between the two and not at these records' narrower limits, were 51% off on average (2.25 eV, and at worst 101% too high, for Mo in MoSi₂) for 10 cases in TiC, ZrC, NbC, NiAl, MoSi₂, TiSi₂, CoSi₂ and TiN, and 9 were too high. That misses our mark for the values. The other functionals erred alike. The cell's size and the search's limits explain a part. The rest, which wasn't tested, is probably that real samples are off stoichiometry, and diffuse by clusters of defects or along boundaries. So diffusion in a real film may be many decades faster. The barrier wasn't checked apart from the other terms. In tests, a final mesh 1.6 times as dense moved 9 barriers by 0.01 eV on average (0.4% of their size, and 0.03 eV at most), and 21 vacancies' formation energies by 0.03 eV on average (1.4% of their size, and 0.13 eV at most). Cells of twice the size moved 14 barriers by 0.09 eV on average (3.0% of their size, and 0.39 eV at most), and 12 vacancies' formation energies by 0.07 eV on average (2.3% of their size, and 0.29 eV at most). VASP in our DFT code's place moved 7 barriers by 0.01 eV on average (0.3% of their size, and 0.02 eV at most), and 4 vacancies' formation energies by 0.01 eV on average (0.3% of their size, and 0.02 eV at most). The search can miss a lower path or form. Of 53 routes that a test searched again, twice as hard and with other potentials, 4 ended with a saddle or a resting form over 0.1 eV lower, and 2 with one that much higher, by up to 23% of the barrier. Binding energies are less sure in proportion. The denser mesh moved 7 of them by 0.03 eV on average (9% of their size, and 0.06 eV at most), and the larger cells moved 10 by 0.04 eV (10%, and 0.14 eV at most).", "host": {"name": "hexagonal NbN", "structure": "WC type", "space_group": "P-6m2 (187)", "r²SCAN lattice constants, Å": [2.953, 2.953, 2.876], "r²SCAN bulk modulus, GPa": 332, "supercell": "128 sites, at least 11.5 Å from their images", "formation energy, eV per atom": {"r²SCAN": -1.33, "PBEsol": -1.33, "RPBE": -0.95, "optB86b-vdW": -1.34}, "r²SCAN mean Bader charges, e": {"Nb": 1.59, "N": -1.59}, "r²SCAN chemical potentials, in eV from the pure elements'": {"Nb-rich": {"Nb": 0.0, "N": -2.66}, "N-rich": {"Nb": -2.66, "N": 0.0}}}, "values": {"migration barrier, eV": {"r²SCAN": 2.81, "PBEsol": 2.46, "RPBE": 2.4, "optB86b-vdW": 2.49, "HSE06": 2.94}, "vacancy's formation energy, eV": {"against pure N": {"r²SCAN": 4.62, "PBEsol": 4.64, "RPBE": 3.73, "optB86b-vdW": 4.63}, "Nb-rich": {"r²SCAN": 1.96, "PBEsol": 1.97, "RPBE": 1.82, "optB86b-vdW": 1.96}, "N-rich": {"r²SCAN": 4.62, "PBEsol": 4.64, "RPBE": 3.73, "optB86b-vdW": 4.63}}, "activation energy with equilibrium vacancies, eV": {"Nb-rich": {"r²SCAN": 3.97, "PBEsol": 3.65, "RPBE": 3.47, "optB86b-vdW": 3.71}, "N-rich": {"r²SCAN": 6.63, "PBEsol": 6.32, "RPBE": 5.38, "optB86b-vdW": 6.38}}, "binding energy of the lowest pair, eV": {"r²SCAN": 0.81, "PBEsol": 0.78, "RPBE": 0.75, "optB86b-vdW": 0.74}, "activation energy at a fixed concentration of vacancies, eV": {"r²SCAN": 2.01, "PBEsol": 1.68, "RPBE": 1.65, "optB86b-vdW": 1.75}, "r²SCAN binding energy of a pair 5.11 Å apart, partly with the quicker settings, eV": 0.15, "the path's highest hop that moves the guest": {"in which": "the guest moves 2.27 Å", "its top over the lowest pair, eV": {"r²SCAN": 0.26, "PBEsol": 0.5, "RPBE": 0.36, "optB86b-vdW": 0.46}}, "directions": "That barrier is for travel within the (0 0 1) plane or any equivalent. A vacancy that goes further than 5.2 Å from the guest wasn't tried, and might open more directions at that barrier.", "migration barrier in all three dimensions (an upper bound), eV": {"r²SCAN": 5.54, "PBEsol": 5.53, "RPBE": 5.13, "optB86b-vdW": 5.54}, "agreement": "r²SCAN, PBEsol, RPBE and optB86b-vdW put the migration barrier from 2.40 to 2.81 eV, a spread of 15% of r²SCAN's value."}, "rates": {"about": "Each is log₁₀ of a rate in s⁻¹, as ν exp(−E/kT) with that functional's energy. ν is 11 THz, the frequency in a sine-shaped well of the limiting hop's r²SCAN height, length and mass. That leaves out the entropy and the number of equivalent hops, which can add two or more decades, and an error of 0.1 eV is 0.75 decades at 400 °C.", "one pair's passages over the highest saddle": {"100 °C": {"r²SCAN": -25.0, "PBEsol": -20.2, "RPBE": -19.3, "optB86b-vdW": -20.6}, "400 °C": {"r²SCAN": -8.0, "PBEsol": -5.4, "RPBE": -4.9, "optB86b-vdW": -5.6}, "800 °C": {"r²SCAN": -0.2, "PBEsol": 1.5, "RPBE": 1.8, "optB86b-vdW": 1.3}}}, "the lowest form, in r²SCAN": {"form": "The guest is on a site of N, 0.36 Å from its centre. Empty site: N (2.6 Å from the guest).", "guest's nearest atoms' distances, Å": {"Nb": [2.24, 2.24, 2.3, 2.3, 2.51, 2.51], "N": [2.76]}, "guest's Bader charge, e": -1.07, "guest's Bader volume, Å³": 13.3, "guest's moment, μB": 0.0, "relaxation volume, Å³": 9.1, "atoms around the guest (x y z from it, Å)": "Nb 1.21 1.12 1.52; Nb 1.21 1.12 -1.52; Nb -0.38 -1.72 -1.48; Nb -0.38 -1.72 1.48; Nb -1.80 0.98 -1.45; Nb -1.80 0.98 1.45; N 1.12 -2.52 0.00; N -0.35 0.13 -2.92; N -0.35 0.13 2.92; N 1.19 2.72 0.00; N -1.83 -2.50 0.00; N -1.81 2.68 0.00; N -3.29 0.12 0.00; Nb 2.57 -1.58 -1.44; Nb 2.57 -1.58 1.44"}, "the highest saddle, in r²SCAN": {"on a hop in which": "an atom of N moves 2.98 Å", "that atom's nearest atoms' distances, Å": {"Nb": [2.02, 2.02, 2.35, 2.35, 2.36, 2.36], "N": [2.25]}, "guest's nearest atoms' distances, Å": {"Nb": [2.28, 2.28, 2.37, 2.37, 2.37, 2.37], "N": [2.94, 2.94, 2.95]}, "guest's Bader charge, e": -0.98, "guest's Bader volume, Å³": 13.1, "guest's moment, μB": 0.0, "relaxation volume, Å³": 11.0, "atoms around the guest (x y z from it, Å)": "Nb 1.44 0.83 -1.56; Nb 1.44 0.83 1.56; Nb -0.12 -1.84 1.49; Nb -1.66 0.82 1.49; Nb -0.12 -1.84 -1.49; Nb -1.66 0.82 -1.49; N 2.54 1.48 0.00; N -0.15 -0.09 2.94; N -0.15 -0.09 -2.94; N 1.35 -2.68 0.00; N -1.65 2.51 0.00; N -1.60 -2.67 0.00; N -3.11 -0.05 0.00"}, "path": {"about": "Energies here are r²SCAN's with the quicker settings, over form A, which is the lowest with the final ones. These hops can be repeated without end, and each round advances the guest by 2.56 Å along [2 1 0] on average.", "forms": {"A": {"energy, eV": 0.0, "form": "The guest is on a site of N, 0.36 Å from its centre. Empty site: N (2.6 Å from the guest)."}, "B": {"energy, eV": 2.2, "form": "The guest is on a site of N, 0.05 Å from its centre. Empty or shared sites: N (3.0 Å from the guest), N (3.0 Å from the guest). An atom of N lies off the sites, 1.86 Å from the guest."}}, "hops": [{"from": "A", "to": "B", "in which": "an atom of N moves 1.74 Å", "top, eV": 2.48}, {"from": "B", "to": "A", "in which": "an atom of N moves 1.74 Å", "top, eV": 2.48}, {"from": "A", "to": "A", "in which": "an atom of N moves 2.98 Å", "top, eV": 2.85}, {"from": "A", "to": "A", "in which": "the guest moves 2.27 Å", "top, eV": 0.25}]}, "run_times": ["r²SCAN relaxation of the perfect supercell, in our DFT code (128 atoms): 78 s on 16 vCPUs (AMD EPYC).", "r²SCAN single points at the full cutoff, on the fine mesh with a search for lower electronic states, and on the coarse mesh, in our DFT code, 7 runs (127 to 128 atoms): 504 to 3,048 s each on 16 vCPUs (AMD EPYC, Intel Xeon).", "single points in PBEsol, RPBE, optB86b-vdW, in our DFT code, 4 runs (127 to 128 atoms): 111 to 7,492 s each on 8 vCPUs (AMD EPYC, Intel Xeon).", "relaxations of a reference crystal or molecule in each functional, in our DFT code, 8 runs (1 to 2 atoms): 7 to 19 s each on 8 vCPUs (AMD EPYC).", "a search for forms and paths with the learned potential PET-OMat-S 1.0, which only proposes structures (127 atoms): 284 s on 8 vCPUs (Intel Xeon).", "a stretch of the search for the lowest path, which is many r²SCAN relaxations and elastic bands, in our DFT code, 5 runs (127 atoms): 74 to 5,869 s each on 16 vCPUs (AMD EPYC, Intel Xeon).", "single points in HSE06, in our DFT code (127 atoms): 65 s on one H100.", "a search for single sites' forms with the learned potential PET-OMat-S 1.0, which only proposes structures, 2 runs (127 to 128 atoms): 42 to 200 s each on 4 vCPUs (AMD EPYC, Intel Xeon).", "r²SCAN relaxations of one site, in our DFT code, 2 runs (127 to 128 atoms): 66 to 213 s each on 8 vCPUs (AMD EPYC)."]}